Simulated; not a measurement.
{"formula": "SrHfRh", "space_group": "P4/nmm", "property": "orbital make-up of the electronic states", "method": {"name": "r²SCAN, with Löwdin's projections of the states", "program": "our DFT code", "known_error": "In our tests on 61 crystals, our DFT code and VASP agreed within 0.05 eV on a centre and 1 point on a share nine times in ten, but another choice of orbitals often changes a share by 10 to 60% of itself, and typically moves a centre by 0.1 eV, or by 0.3 for an early metal's d and 0.7 for a metal's p."}, "notes": ["Our DFT code projects the states on free atoms' orbitals, made orthogonal by Löwdin's method, and our own script averages over energy, so counts and shares are approximate.", "A shell's centre is the mean energy of the middle 80% of its filled states, over all its element's atoms, and its marks are the means around their 10% and 90% points. Its count includes its share of the bonds, so a formally empty shell has one too.", "Energies are from the Fermi level, and states are counted down to −12 eV, or −17 for Hf 5d. A shell may have gaps between its marks, so its centre is a mean and needn't be a level. Weight in a distant band can pull a mark far out, and the centre too.", "Densities of states are of both spins, and are converged to about 5%, except beside narrow peaks and in dips. Those at the Fermi level are averaged over about 0.1 eV, so beside a steep edge they take in its tail.", "The rest of the states lies in shells that aren't named, such as most elements' outer s, or in no orbital, as between the atoms. Most metals' empty p shells aren't projected on, so their neighbours' counts and shares take in part of that weight.", "The empty d shell of Sr is projected on for the shares, and not for the counts.", "The d shell of Sr is wide enough to take in part of the neighbours' states, so its weight at the Fermi level can be too high.", "These states are calculated without spin–orbit coupling, which would split Hf 5d."], "structure": {"origin_choice": 2, "cell": {"a": 4.51, "c": 8.114}, "sites": [["Sr", "2c", 0.25, 0.25, 0.3463], ["Hf", "2a", 0.75, 0.25, 0], ["Rh", "2c", 0.25, 0.25, 0.8287]], "relaxed_in": "r²SCAN", "starting_structure": "a calculated one from the Alexandria database"}, "values": {"filled_shells": {"Hf 5d": {"electrons_per_atom": 3.0, "centre_eV": -2.44, "lower_mark_eV": -3.8, "upper_mark_eV": -0.3}, "Rh 4d": {"electrons_per_atom": 8.5, "centre_eV": -2.93, "lower_mark_eV": -3.7, "upper_mark_eV": -2.1}}, "states_at_the_fermi_level_per_eV_per_atom": 0.87, "mean_states_per_eV_per_atom_in_ranges_from_the_fermi_level": {"−1.5 to 0 eV": 0.57, "−0.3 to 0 eV": 0.64, "0 to 0.3 eV": 1.01, "0 to 1.5 eV": 0.9}, "shares_at_the_fermi_level_percent": {"Hf 5d": 49, "Sr 4d": 23, "Rh 4d": 11, "the rest": 17}, "states_at_the_fermi_level_per_eV_per_atom_of_its_element": {"Sr 4d": 0.61, "Hf 5d": 1.28, "Rh 4d": 0.28}}, "ground_state": {"method": "r²SCAN", "program": "our DFT code", "energy_above_hull_meV_per_atom": 123, "magnetic_order": "none"}, "notes_on_the_results": {"notes": ["Within 1.5 eV of the Fermi level the density of states, per eV and atom and averaged over about 0.1 eV, is highest (1.75) at the upper end of that range. Within 1.5 eV of the Fermi level it is lowest (0.31) at −0.70 eV."]}, "run_times": {"this_property": ["Our DFT code, r²SCAN single point with density of states, 2 runs (6 atoms, 320 k-points, 1,800-point k-mesh for the density of states): 75 to 79 s each on 4 vCPUs (Intel Xeon).", "Of these, the runs added for the analysis of the shells (methods run: r²SCAN) used 5.0 vCPU-minutes.", "Of these, the runs added for the analysis of the Fermi level (methods run: r²SCAN) used 5.3 vCPU-minutes.", "A calculation may also rest on runs that weren't added for it."]}}